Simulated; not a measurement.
{"material": "amorphous SiO₂/largely crystalline HfO₂ with an oxide layer of 50% Gd and 50% Ta", "family": "dipole layers between amorphous silica and largely crystalline hafnia", "design": {"dopant": "Gd", "codopant": "Ta", "share": 50}, "added_cations_1e14_per_cm2": {"Gd": 3.63, "Ta": 3.63}, "method": "Learned potentials made this structure. NEP89 quenched the two films, and PET-MAD relaxed them, and then, with every mass set to 25 u, melted the middle of the stack at 5000 K, held it at 3200 K for 4.5 ps, cooled it to 1400 K in 9 ps and then to 100 K, and relaxed it. r²SCAN in VASP at 420 eV (PAW, Γ point, dipole correction) then relaxed it for up to 12 steps, towards 0.12 eV/Å. Atoms tagged 0 stayed where the potentials put them, and those tagged 2 moved as one body. A threshold shift is the vacuum step of a blank, which is the same stack with a layer of HfO₂, less this stack's. The learned potential is poor for open 4f shells, so it melted Y in place of Gd, and only the DFT relaxation tells the two apart. There Gd is trivalent, with its 4f electrons held in the core, so their levels are left out of the gap. Our DFT code has no PAW file of Eu, Gd or Yb with 4f in the core, so VASP calculated these cells. The undoped ones are our DFT code's.", "check_against_measurements": "This method missed its check: for six elements, differences between mean shifts were 0.32 V off, where 0.25 was allowed and predicting no change gives 0.44. That supports a large change's direction, and not its size. The other quantities are unchecked. Measured with Gd alone, in other stacks: about −0.35 V from a cap of unknown dose, though +0.11 V without the gate's silicon overlayer (Caraveo-Frescas et al., Applied Physics Letters, 2012).", "limits": "There is no silicon channel, gate metal or fixed charge, and the layer was put at the interface by hand. The potentials have no explicit long-range electrostatics. PET-MAD's energies favour large dipoles more than r²SCAN's do, so it probably exaggerates differences between layers. The slab's free faces can set its gap. The melt's height is fixed by an assumed volume for each oxide, which the added thickness mostly repeats.", "note": "This is one small glass. Its step scatters from glass to glass by 0.6 to 1.2 V, depending on the layer, so only the mean of many is a prediction. A state's shares are of its weight inside VASP's PAW spheres, and another division would give other shares.", "zero_of_the_shifts": "The blank only adds HfO₂ to HfO₂, which should shift nothing, yet its vacuum step lies 0.26 ± 0.05 V from that of the stack with no layer, for an unknown cause. So the zero of these shifts is unsure by about that much, and those from the blank were mostly more negative than the measured ones. This layer's mean shift is negative from the blank and positive from the stack with no layer, so the calculation doesn't show which way it moves a threshold.", "threshold_shift_of_all_cells_V": {"mean": -0.164, "standard_error": 0.07, "cells": 128, "mean_from_the_stack_with_no_layer": 0.1}, "r2SCAN": {"vacuum_step_hafnia_less_silica_eV": 0.226, "slab_gap_eV": 3.842, "highest_filled_state_shares": {"O": 0.95, "Si": 0.0, "Hf": 0.05, "Gd": 0.0, "Ta": 0.0}, "lowest_empty_state_shares": {"O": 0.17, "Si": 0.0, "Hf": 0.26, "Gd": 0.05, "Ta": 0.52}, "threshold_shift_V": -1.591, "largest_force_left_eV_per_angstrom": 0.133, "dopants": {"Gd": {"effective_coordination_number": 5.57, "oxygen_bond_angstrom": 2.301, "share_of_its_oxygens_on_Si": 0.16, "share_of_its_oxygens_on_Hf": 0.63}, "Ta": {"effective_coordination_number": 4.94, "oxygen_bond_angstrom": 1.931, "share_of_its_oxygens_on_Si": 0.05, "share_of_its_oxygens_on_Hf": 0.76}}, "Si_O_Si_bridges": 45, "oxygens_on_one_Si": 6, "O_O_bonds": 0}, "structure_from_the_learned_potentials": {"cell_angstrom": [10.5, 10.5, 30.0], "elements": "O O O O O Si Si O Si Si Si Si O O O O O O Si O O O Si O Si Si O Si Si O O O O O O Si O O O O Si O O O O Si Si Si O O O Si Si Si O O O O O O O Si O O O Si O O Si Si O O Hf O O O Hf Hf O O O O Hf O O Hf O O Hf O Hf O O O Hf O O O O O Hf Hf O O O O O O O Hf O O O O O O O Hf Hf Hf Hf O O O O O Hf O O Hf Hf O O Hf Hf O O Hf Hf O Hf Hf O O O O O Gd O O Ta O O O Ta O Gd Ta O Ta O O Gd O Gd O O O", "tags": "000111011101001011000011101100111010001100010100101011000010011110001111122112112121112111222211122221122222211211121122211122222212112112111221111111111111111111111111", "positions_angstrom": [[0.65, 7.372, 8.876], [7.923, 1.244, 9.105], [8.606, 9.774, 6.092], [2.432, 3.364, 12.933], [2.913, 9.745, 11.074], [7.995, 6.528, 10.183], [7.054, 9.508, 6.535], [6.824, 6.59, 11.263], [8.124, 2.81, 9.458], [6.974, 6.012, 12.784], [3.577, 5.791, 7.467], [3.772, 10.313, 12.355], [9.646, 9.429, 8.4], [1.666, 3.479, 5.54], [9.005, 7.802, 10.458], [0.365, 2.667, 7.638], [3.103, 5.519, 11.614], [0.855, 4.818, 10.51], [6.63, 6.561, 7.27], [2.725, 1.775, 7.162], [2.504, 6.864, 6.868], [7.392, 6.573, 8.715], [2.601, 2.326, 11.705], [1.336, 1.297, 11.561], [6.391, 3.29, 11.943], [6.426, 0.661, 8.842], [5.877, 0.371, 10.336], [9.986, 4.2, 11.078], [10.016, 9.482, 6.832], [9.395, 3.806, 5.767], [9.506, 2.86, 10.304], [8.892, 5.271, 10.57], [5.347, 9.878, 12.625], [0.58, 0.2, 6.649], [7.903, 9.994, 12.112], [1.262, 1.297, 7.651], [8.175, 3.65, 8.08], [7.003, 2.709, 5.841], [6.849, 3.334, 10.368], [2.831, 3.193, 10.341], [0.353, 3.848, 6.491], [1.536, 0.612, 9.08], [5.041, 6.431, 7.559], [6.648, 1.782, 12.451], [3.737, 4.37, 6.721], [4.864, 6.166, 14.845], [5.783, 1.675, 6.15], [3.136, 2.977, 6.156], [10.014, 3.887, 12.67], [4.432, 2.27, 5.423], [3.87, 1.395, 12.022], [7.929, 3.869, 6.494], [2.452, 4.792, 10.299], [1.554, 0.01, 10.58], [6.676, 9.743, 8.108], [6.801, 7.912, 6.365], [5.627, 1.62, 7.785], [6.175, 0.134, 5.708], [8.204, 6.708, 13.545], [0.434, 5.36, 7.108], [0.163, 8.031, 6.415], [10.187, 8.482, 9.575], [0.376, 9.389, 10.743], [7.267, 4.385, 12.792], [3.178, 9.976, 13.796], [0.928, 6.899, 7.321], [2.892, 5.455, 8.898], [7.207, 5.324, 6.383], [6.547, 0.259, 11.852], [3.578, 4.546, 12.847], [4.903, 3.829, 12.232], [5.566, 6.485, 13.385], [0.302, 4.843, 17.019], [1.497, 0.217, 22.564], [10.241, 8.322, 24.574], [6.77, 6.753, 20.903], [6.939, 2.763, 19.294], [3.244, 1.633, 23.047], [1.928, 0.141, 18.716], [8.112, 9.782, 18.345], [6.746, 0.264, 24.519], [8.747, 1.695, 18.903], [10.242, 6.882, 23.05], [10.219, 6.682, 16.352], [3.696, 5.109, 14.345], [4.973, 5.917, 20.277], [4.993, 7.996, 22.76], [3.462, 9.436, 20.474], [1.395, 9.938, 20.552], [5.001, 10.076, 18.427], [4.994, 9.47, 24.149], [8.505, 5.468, 22.565], [3.244, 0.264, 24.52], [8.49, 7.994, 22.763], [2.844, 2.802, 19.369], [3.147, 1.53, 20.909], [0.908, 2.68, 18.166], [6.74, 8.322, 24.577], [4.993, 2.748, 22.757], [6.745, 5.513, 24.519], [4.994, 4.219, 24.148], [1.545, 5.972, 20.183], [6.435, 8.614, 16.512], [10.246, 5.513, 24.524], [3.244, 5.514, 24.522], [3.244, 8.324, 24.575], [8.505, 0.216, 22.565], [1.496, 5.466, 22.565], [10.246, 0.262, 24.522], [8.342, 5.751, 20.076], [10.016, 9.351, 20.548], [8.494, 2.745, 22.762], [10.155, 6.415, 20.76], [8.553, 3.724, 20.467], [1.646, 5.534, 18.214], [1.493, 7.995, 22.764], [4.953, 1.972, 19.227], [4.609, 9.427, 15.108], [3.242, 6.884, 23.049], [6.741, 6.884, 23.05], [1.494, 9.469, 24.15], [1.17, 3.841, 20.348], [3.696, 4.458, 19.758], [8.806, 8.716, 15.2], [4.998, 0.221, 22.564], [10.246, 3.072, 24.572], [8.494, 9.468, 24.149], [6.742, 3.074, 24.573], [1.497, 2.745, 22.76], [1.496, 4.218, 24.149], [8.476, 10.499, 20.26], [3.246, 3.073, 24.574], [7.857, 6.871, 18.375], [6.592, 8.422, 18.53], [6.743, 1.635, 23.049], [10.363, 1.422, 20.859], [4.719, 7.4, 18.83], [8.497, 4.218, 24.149], [4.962, 0.233, 20.492], [6.834, 1.493, 20.881], [3.098, 8.761, 18.396], [10.245, 1.632, 23.048], [4.995, 5.469, 22.563], [3.24, 6.669, 21.013], [6.43, 4.664, 19.429], [6.672, 2.005, 17.399], [3.435, 2.346, 17.295], [1.559, 1.155, 16.724], [8.832, 1.714, 14.788], [0.665, 8.435, 14.018], [4.946, 1.175, 17.28], [0.686, 3.244, 15.553], [1.918, 8.334, 16.801], [4.152, 7.536, 15.288], [10.105, 2.931, 19.668], [9.513, 4.589, 18.455], [9.214, 8.567, 12.987], [9.627, 3.312, 14.492], [6.636, 9.482, 20.391], [0.325, 8.465, 15.814], [10.445, 10.288, 16.357], [5.798, 0.531, 15.615], [7.877, 6.713, 16.019], [8.894, 4.565, 15.596], [8.073, 0.08, 16.284], [1.624, 8.043, 19.54], [3.509, 10.321, 16.492], [6.003, 5.652, 15.814]]}, "structure_after_r2SCAN": {"cell_angstrom": [10.5, 10.5, 30.0], "elements": "O O O O O Si Si O Si Si Si Si O O O O O O Si O O O Si O Si Si O Si Si O O O O O O Si O O O O Si O O O O Si Si Si O O O Si Si Si O O O O O O O Si O O O Si O O Si Si O O Hf O O O Hf Hf O O O O Hf O O Hf O O Hf O Hf O O O Hf O O O O O Hf Hf O O O O O O O Hf O O O O O O O Hf Hf Hf Hf O O O O O Hf O O Hf Hf O O Hf Hf O O Hf Hf O Hf Hf O O O O O Gd O O Ta O O O Ta O Gd Ta O Ta O O Gd O Gd O O O", "tags": "000111011101001011000011101100111010001100010100101011000010011110001111122112112121112111222211122221122222211211121122211122222212112112111221111111111111111111111111", "positions_angstrom": [[0.65, 7.372, 8.876], [7.923, 1.244, 9.105], [8.606, 9.774, 6.092], [2.456, 3.4, 12.932], [2.921, 9.772, 11.071], [7.975, 6.558, 10.183], [7.054, 9.508, 6.535], [6.794, 6.578, 11.25], [8.125, 2.818, 9.469], [6.957, 6.101, 12.807], [3.577, 5.791, 7.467], [3.786, 10.362, 12.344], [9.646, 9.429, 8.4], [1.666, 3.479, 5.54], [8.979, 7.835, 10.442], [0.365, 2.667, 7.638], [3.058, 5.568, 11.603], [0.846, 4.862, 10.396], [6.63, 6.561, 7.27], [2.725, 1.775, 7.162], [2.504, 6.864, 6.868], [7.392, 6.573, 8.715], [2.601, 2.358, 11.705], [1.337, 1.324, 11.561], [6.389, 3.366, 11.973], [6.426, 0.661, 8.842], [5.82, 0.448, 10.308], [9.993, 4.268, 11.003], [10.016, 9.482, 6.832], [9.395, 3.806, 5.767], [9.516, 2.888, 10.294], [8.885, 5.301, 10.47], [5.356, 9.929, 12.581], [0.58, 0.2, 6.649], [7.915, 10.167, 11.947], [1.262, 1.297, 7.651], [8.175, 3.65, 8.08], [7.003, 2.709, 5.841], [6.878, 3.377, 10.402], [2.821, 3.224, 10.34], [0.353, 3.848, 6.491], [1.536, 0.612, 9.08], [5.041, 6.431, 7.559], [6.579, 1.852, 12.467], [3.737, 4.37, 6.721], [4.75, 6.363, 14.836], [5.783, 1.675, 6.15], [3.136, 2.977, 6.156], [10.028, 4.111, 12.595], [4.432, 2.27, 5.423], [3.884, 1.442, 11.974], [7.929, 3.869, 6.494], [2.445, 4.817, 10.292], [1.559, 0.029, 10.591], [6.676, 9.743, 8.108], [6.801, 7.912, 6.365], [5.627, 1.62, 7.785], [6.175, 0.134, 5.708], [8.188, 6.843, 13.499], [0.434, 5.36, 7.108], [0.163, 8.031, 6.415], [10.19, 8.488, 9.579], [0.386, 9.399, 10.734], [7.29, 4.45, 12.86], [3.156, 10.138, 13.78], [0.928, 6.899, 7.321], [2.892, 5.455, 8.898], [7.207, 5.324, 6.383], [6.503, 0.349, 11.816], [3.559, 4.625, 12.851], [4.918, 3.954, 12.238], [5.55, 6.559, 13.397], [0.103, 5.264, 16.9], [1.229, 0.869, 22.37], [9.973, 8.974, 24.38], [6.502, 7.427, 20.682], [6.692, 3.375, 19.082], [2.976, 2.286, 22.853], [1.652, 0.73, 18.592], [7.827, 10.342, 18.256], [6.478, 0.916, 24.324], [8.488, 2.293, 18.733], [9.974, 7.534, 22.856], [10.044, 7.11, 16.269], [3.629, 5.256, 14.321], [4.707, 6.491, 20.144], [4.725, 8.649, 22.566], [3.213, 10.078, 20.33], [1.114, 10.519, 20.412], [4.837, 10.666, 18.326], [4.726, 10.122, 23.954], [8.237, 6.12, 22.37], [2.976, 0.917, 24.326], [8.222, 8.646, 22.568], [2.61, 3.418, 19.165], [2.925, 2.194, 20.722], [0.651, 3.274, 17.978], [6.472, 8.975, 24.382], [4.725, 3.4, 22.562], [6.477, 6.165, 24.325], [4.726, 4.872, 23.953], [1.273, 6.577, 20.011], [6.179, 9.044, 16.466], [9.978, 6.166, 24.33], [2.976, 6.167, 24.328], [2.976, 8.976, 24.38], [8.237, 0.869, 22.37], [1.228, 6.119, 22.37], [9.978, 0.914, 24.328], [8.094, 6.325, 19.979], [9.74, 9.974, 20.398], [8.226, 3.398, 22.568], [9.902, 7.017, 20.601], [8.304, 4.311, 20.317], [1.41, 6.047, 18.077], [1.225, 8.647, 22.569], [4.71, 2.582, 19.025], [4.441, 9.688, 15.259], [2.974, 7.537, 22.855], [6.473, 7.536, 22.856], [1.226, 10.122, 23.955], [0.948, 4.423, 20.162], [3.497, 5.042, 19.538], [8.611, 9.061, 15.087], [4.73, 0.873, 22.369], [9.978, 3.725, 24.377], [8.226, 10.121, 23.955], [6.474, 3.726, 24.379], [1.228, 3.397, 22.566], [1.228, 4.871, 23.955], [8.219, 11.141, 20.132], [2.978, 3.725, 24.379], [7.684, 7.47, 18.306], [6.37, 8.963, 18.568], [6.475, 2.288, 22.854], [10.082, 2.031, 20.706], [4.479, 8.008, 18.718], [8.229, 4.871, 23.954], [4.716, 0.888, 20.326], [6.561, 2.147, 20.69], [2.891, 9.366, 18.34], [9.977, 2.284, 22.853], [4.727, 6.122, 22.368], [2.976, 7.25, 20.829], [6.206, 5.268, 19.325], [6.423, 2.593, 17.196], [3.186, 2.872, 17.087], [1.291, 1.659, 16.561], [8.664, 2.113, 14.74], [0.574, 8.843, 13.992], [4.723, 1.726, 17.109], [0.473, 3.701, 15.388], [1.788, 8.775, 16.712], [4.04, 7.766, 15.142], [9.852, 3.536, 19.511], [9.267, 5.173, 18.32], [9.16, 8.74, 12.931], [9.366, 3.742, 14.395], [6.39, 10.126, 20.32], [0.168, 8.875, 15.779], [10.206, 10.67, 16.319], [5.544, 0.929, 15.49], [7.676, 7.108, 16.053], [8.701, 4.982, 15.581], [7.831, 0.462, 16.145], [1.364, 8.643, 19.41], [3.284, 10.756, 16.476], [5.829, 5.91, 15.899]]}, "run_times": ["melt and quench of 2 cells with the learned potential PET-MAD, 64 runs (168 atoms): 2,312 to 5,656 s each on 4 vCPUs (AMD EPYC, Intel Xeon).", "r²SCAN relaxation in VASP, 128 runs (168 atoms): 1,260 to 5,704 s each on 16 vCPUs (AMD EPYC, Intel Xeon).", "HSE06 single point in VASP, 4 runs (168 atoms): 2,047 to 4,325 s each on 16 vCPUs (AMD EPYC)."]}